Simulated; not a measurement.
{"formula": "ScZr5In2", "space_group": "Pbam", "property": "electric field gradients and quadrupole couplings", "method": {"name": "r²SCAN", "program": "dft", "known_error": "In our tests on 74 crystals, 83 quadrupole couplings of various elements lay typically 10% from the measured ones, and within 25% four times in five, though small ones can be far off."}, "notes": ["The gradients are for atoms at rest. Vzz is the tensor's principal value of largest size. A coupling is the size of eQVzz/h, for the isotope's tabulated quadrupole moment Q (Stone, IAEA, INDC(NDS)-0833, 2021). A site's number counts its element's sites in the structure's order.", "Spin–orbit coupling is left out, which can move the gradients at and beside In. In our tests it moved some heavy elements' by next to nothing, and Bi's in Bi₂Se₃ by over half."], "caution": "Some of these results are doubtful; see the notes after them.", "values": {"sites": {"Sc": {"Vzz_1e21_V_per_m2": -1.51, "asymmetry": 0.31, "isotope": "45Sc", "quadrupole_coupling_size_MHz": 8.03, "highest_NQR_line_MHz": 1.7}, "Zr1": {"Vzz_1e21_V_per_m2": 1.69, "asymmetry": 0.7, "isotope": "91Zr", "quadrupole_coupling_size_MHz": 7.19, "highest_NQR_line_MHz": 2.0}, "Zr2": {"Vzz_1e21_V_per_m2": 1.35, "asymmetry": 0.43, "isotope": "91Zr", "quadrupole_coupling_size_MHz": 5.75, "highest_NQR_line_MHz": 1.67}, "Zr3": {"Vzz_1e21_V_per_m2": -1.15, "asymmetry": 0.83, "isotope": "91Zr", "quadrupole_coupling_size_MHz": 4.88, "highest_NQR_line_MHz": 1.33}, "In": {"Vzz_1e21_V_per_m2": -0.55, "asymmetry": 0.99, "isotope": "115In", "quadrupole_coupling_size_MHz": 10.2, "highest_NQR_line_MHz": 1.56}}}, "structure": {"cell": {"a": 6.335, "b": 12.621, "c": 4.463}, "sites": [["Sc", "2a", 0, 0, 0], ["Zr", "2c", 0, 0.5, 0], ["Zr", "4g", 0.0089, 0.2505, 0], ["Zr", "4h", 0.2418, 0.6284, 0.5], ["In", "4h", 0.2431, 0.8772, 0.5]], "relaxed_in": "r²SCAN", "starting_structure": "a calculated one from the Alexandria database"}, "ground_state": {"method": "r²SCAN", "program": "dft", "energy_above_hull_meV_per_atom": 18, "magnetic_order": "none"}, "notes_on_the_results": {"notes": ["By Löwdin's projections, In's p orbital along the axis of Vzz holds 0.91 electrons, and the two across it 0.91 each on average. These counts move charge from anions to cations, so they compare only between sites with like neighbours, and to about 0.03 electron. In our tests an imbalance of under 0.2 electron followed the gradient poorly.", "At Sc, Zr1, Zr2 and Zr3, a coarser mesh of k-points may change the gradient by up to a quarter, or by 0.04 × 10²¹ V/m² where it is small.", "Where the asymmetry is near 1, Vzz's sign and axis say little."]}, "run_times": {"this_property": ["r²SCAN single point with electric field gradients, 2 runs (16 atoms): 15 s (252 k-points) and 25 s (528 k-points) on 16 vCPUs (AMD EPYC).", "r²SCAN single point (16 atoms, 252 k-points): 20 s on 16 vCPUs (AMD EPYC).", "Together these used 16 vCPU-minutes."]}}